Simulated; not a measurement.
{"material": "amorphous SiO₂/largely crystalline HfO₂ with an oxide layer of 50% Dy and 50% Ra", "family": "dipole layers between amorphous silica and largely crystalline hafnia", "design": {"dopant": "Dy", "codopant": "Ra", "share": 50}, "added_cations_1e14_per_cm2": {"Dy": 3.63, "Ra": 3.63}, "method": "Learned potentials made this structure. NEP89 quenched the two films, and PET-MAD relaxed them, and then, with every mass set to 25 u, melted the middle of the stack at 5000 K, held it at 3200 K for 4.5 ps, cooled it to 1400 K in 9 ps and then to 100 K, and relaxed it. r²SCAN in our DFT code at 500 eV (PAW, Γ point, dipole correction) then relaxed it for up to 12 steps, towards 0.12 eV/Å. Atoms tagged 0 stayed where the potentials put them, and those tagged 2 moved as one body. The undoped stacks' and crystalline oxides' values were calculated beforehand in our DFT code, with the same PAW files. A threshold shift is the vacuum step of a blank, which is the same stack with a layer of HfO₂, less this stack's. The learned potential is poor for open 4f shells, so it melted Y in place of Dy, and only the DFT relaxation tells the two apart. There Dy is trivalent, with its 4f electrons held in the core, so their levels are left out of the gap.", "check_against_measurements": "This method missed its check: for six elements, differences between mean shifts were 0.32 V off, where 0.25 was allowed and predicting no change gives 0.44. That supports a large change's direction, and not its size. The other quantities are unchecked. Measured with Dy alone, in other stacks: about −0.25 V from a 1 nm cap, of which an unknown share reached the interface (Van Elshocht et al., Journal of Vacuum Science and Technology B 27, 209, 2009). No measured shift was compared for Ra.", "limits": "There is no silicon channel, gate metal or fixed charge, and the layer was put at the interface by hand. The potentials have no explicit long-range electrostatics. PET-MAD's energies favour large dipoles more than r²SCAN's do, so it probably exaggerates differences between layers. The slab's free faces can set its gap. The melt's height is fixed by an assumed volume for each oxide, which the added thickness mostly repeats.", "note": "This is one small glass. Its step scatters from glass to glass by 0.6 to 1.2 V, depending on the layer, so only the mean of many is a prediction. A state's shares are as our DFT code divides it among the atoms, and another division would give other shares.", "caution": "Some of these results are doubtful; see the notes after them.", "zero_of_the_shifts": "The blank only adds HfO₂ to HfO₂, which should shift nothing, yet its vacuum step lies 0.26 ± 0.05 V from that of the stack with no layer, for an unknown cause. So the zero of these shifts is unsure by about that much, and those from the blank were mostly more negative than the measured ones.", "threshold_shift_of_all_cells_V": {"mean": -0.805, "standard_error": 0.084, "cells": 126, "mean_from_the_stack_with_no_layer": -0.534}, "r2SCAN": {"vacuum_step_hafnia_less_silica_eV": -1.866, "slab_gap_eV": 4.18, "highest_filled_state_shares": {"O": 0.95, "Si": 0.03, "Hf": 0.0, "Ra": 0.0, "Dy": 0.02}, "lowest_empty_state_shares": {"O": 0.4, "Si": 0.0, "Hf": 0.6, "Ra": 0.0, "Dy": 0.0}, "threshold_shift_V": 0.47, "largest_force_left_eV_per_angstrom": 0.047, "dopants": {"Dy": {"effective_coordination_number": 4.24, "oxygen_bond_angstrom": 2.199, "share_of_its_oxygens_on_Si": 0.62, "share_of_its_oxygens_on_Hf": 0.38}, "Ra": {"effective_coordination_number": 6.74, "oxygen_bond_angstrom": 2.871, "share_of_its_oxygens_on_Si": 0.28, "share_of_its_oxygens_on_Hf": 0.76}}, "Si_O_Si_bridges": 42, "oxygens_on_one_Si": 12, "O_O_bonds": 0}, "structure_from_the_learned_potentials": {"cell_angstrom": [10.5, 10.5, 30.0], "elements": "O O Si O Si O O O O O Si Si O O O O O O O Si O O Si O O O O O Si O O O O Si O Si O Si O O Si O O O Si O O O Si O Si Si Si Si Si O O O O O O O O O Si Si Si Si O Si O Si O O O Hf O O O O O O O Hf Hf O O O O O Hf Hf O O O O O O Hf Hf O O Hf O Hf O O Hf Hf O Hf Hf O O Hf O Hf O O Hf O O O O O O Hf O Hf O O Hf O O O Hf O Hf Hf O O Hf Hf O O O Ra O O O O Ra Dy O Dy O Dy Ra O Ra Dy O", "tags": "111011001000011111000100110010101011101010011011010000000011000001111111212212121112222111212211112111111221122112221222212122221122111211222112111111111111111111", "positions_angstrom": [[3.592, 6.04, 11.88], [0.144, 3.871, 9.839], [2.318, 0.357, 9.597], [2.556, 7.418, 8.856], [0.528, 2.501, 10.7], [9.58, 9.998, 13.769], [2.048, 0.667, 8.029], [3.734, 3.728, 6.096], [0.282, 2.53, 12.324], [0.396, 8.59, 7.812], [4.088, 7.032, 8.506], [5.14, 9.681, 6.977], [4.251, 5.845, 7.418], [4.975, 0.374, 12.234], [8.226, 7.87, 14.457], [7.25, 4.199, 12.828], [0.188, 7.19, 9.926], [2.613, 3.726, 11.972], [7.866, 5.01, 7.707], [4.957, 4.532, 6.78], [5.914, 10.472, 8.178], [8.31, 10.413, 9.256], [1.022, 4.642, 8.669], [4.654, 8.32, 7.716], [5.664, 5.566, 14.679], [6.267, 9.255, 10.404], [7.579, 8.41, 8.007], [7.849, 2.363, 8.446], [7.857, 2.105, 15.457], [9.134, 9.117, 5.935], [7.575, 1.643, 11.148], [1.551, 3.405, 7.758], [7.043, 4.344, 10.095], [1.189, 8.236, 9.16], [7.126, 1.221, 14.296], [10.198, 6.62, 11.353], [1.409, 9.572, 10.026], [7.139, 3.821, 8.526], [0.979, 5.818, 11.97], [9.204, 5.132, 5.564], [2.349, 5.15, 11.329], [6.347, 9.361, 5.901], [3.873, 10.435, 6.304], [2.248, 5.114, 9.688], [9.615, 8.385, 13.731], [7.524, 7.031, 5.82], [6.312, 6.334, 11.849], [1.921, 1.702, 10.394], [2.306, 0.413, 6.446], [3.821, 10.357, 9.987], [7.704, 5.474, 6.158], [7.001, 9.549, 9.002], [0.225, 5.644, 5.951], [2.143, 3.384, 6.216], [7.676, 8.526, 6.382], [5.615, 3.677, 7.997], [6.231, 4.824, 5.752], [2.024, 1.841, 5.712], [4.984, 6.714, 9.769], [9.899, 1.485, 10.168], [0.423, 7.21, 5.495], [0.58, 5.734, 7.545], [1.295, 9.807, 5.78], [1.266, 4.502, 5.387], [0.193, 8.676, 6.22], [4.863, 6.872, 11.362], [7.37, 5.127, 11.47], [8.323, 1.443, 9.755], [8.88, 5.682, 11.325], [6.262, 4.166, 14.145], [7.215, 3.638, 15.43], [4.872, 9.77, 11.079], [9.188, 6.866, 22.779], [4.467, 8.375, 11.835], [7.438, 9.619, 24.552], [5.691, 8.33, 24.172], [3.934, 10.24, 20.756], [2.192, 4.346, 22.589], [2.478, 7.824, 19.516], [3.942, 1.936, 24.611], [0.373, 7.853, 14.631], [9.174, 5.779, 18.995], [3.953, 5.517, 20.884], [9.194, 3.088, 24.177], [0.44, 0.502, 23.078], [5.696, 4.338, 22.592], [0.444, 1.936, 24.606], [5.809, 2.77, 18.66], [0.429, 0.309, 20.988], [9.243, 0.328, 18.883], [9.189, 8.331, 24.171], [9.174, 9.678, 20.538], [3.935, 9.62, 24.547], [7.439, 7.179, 24.599], [3.84, 2.939, 20.386], [7.324, 7.37, 17.214], [5.65, 5.35, 18.806], [5.35, 7.857, 19.448], [7.44, 5.747, 23.072], [7.399, 1.653, 18.983], [7.443, 0.339, 20.943], [2.228, 5.233, 18.87], [5.844, 9.543, 20.419], [0.548, 3.02, 20.509], [2.029, 9.569, 20.424], [3.937, 7.181, 24.598], [3.94, 4.376, 24.544], [2.291, 4.09, 20.562], [0.388, 1.682, 19.018], [0.435, 9.622, 24.543], [3.938, 5.749, 23.072], [7.226, 6.707, 19.094], [7.438, 2.982, 20.634], [7.444, 1.934, 24.613], [3.94, 0.502, 23.084], [0.442, 4.377, 24.54], [3.922, 6.544, 18.936], [5.694, 9.589, 22.594], [2.19, 6.869, 22.774], [5.694, 3.084, 24.179], [2.193, 1.616, 22.79], [6.142, 0.008, 18.739], [5.69, 6.863, 22.782], [0.45, 5.527, 20.93], [2.187, 9.592, 22.589], [9.192, 4.341, 22.589], [2.193, 3.088, 24.175], [5.693, 1.613, 22.797], [5.103, 0.847, 14.091], [7.718, 8.342, 20.162], [9.19, 1.617, 22.793], [7.441, 0.5, 23.086], [9.146, 2.947, 18.78], [0.601, 6.842, 17.224], [7.398, 5.5, 20.873], [2.189, 8.333, 24.168], [5.293, 9.613, 15.152], [5.624, 3.956, 20.378], [0.439, 5.751, 23.067], [7.444, 4.375, 24.547], [9.184, 9.592, 22.592], [9.124, 4.216, 20.445], [0.644, 6.654, 19.196], [0.44, 7.181, 24.594], [1.262, 2.631, 17.613], [1.738, 0.094, 18.764], [3.932, 0.038, 17.305], [1.905, 4.593, 15.128], [9.378, 2.244, 14.916], [5.086, 3.044, 14.09], [0.116, 8.386, 20.038], [9.219, 9.322, 16.632], [8.94, 1.318, 12.814], [9.783, 7.907, 12.208], [6.282, 7.561, 15.309], [7.664, 1.447, 16.897], [1.944, 6.7, 15.555], [4.14, 3.845, 16.708], [3.771, 6.761, 16.923], [9.97, 4.325, 16.547], [2.054, 2.874, 13.763], [3.326, 1.352, 14.909]]}, "structure_after_r2SCAN": {"cell_angstrom": [10.5, 10.5, 30.0], "elements": "O O Si O Si O O O O O Si Si O O O O O O O Si O O Si O O O O O Si O O O O Si O Si O Si O O Si O O O Si O O O Si O Si Si Si Si Si O O O O O O O O O Si Si Si Si O Si O Si O O O Hf O O O O O O O Hf Hf O O O O O Hf Hf O O O O O O Hf Hf O O Hf O Hf O O Hf Hf O Hf Hf O O Hf O Hf O O Hf O O O O O O Hf O Hf O O Hf O O O Hf O Hf Hf O O Hf Hf O O O Ra O O O O Ra Dy O Dy O Dy Ra O Ra Dy O", "tags": "111011001000011111000100110010101011101010011011010000000011000001111111212212121112222111212211112111111221122112221222212122221122111211222112111111111111111111", "positions_angstrom": [[3.635, 6.046, 11.857], [0.057, 3.876, 9.752], [2.282, 0.38, 9.608], [2.556, 7.418, 8.856], [0.45, 2.559, 10.672], [9.588, 10.291, 13.474], [2.048, 0.667, 8.029], [3.734, 3.728, 6.096], [0.18, 2.753, 12.263], [0.396, 8.59, 7.812], [4.088, 7.032, 8.506], [5.14, 9.681, 6.977], [4.251, 5.845, 7.418], [4.949, 0.477, 12.221], [8.415, 8.177, 14.418], [7.21, 4.306, 12.784], [0.196, 7.177, 9.898], [2.561, 3.766, 12.164], [7.866, 5.01, 7.707], [4.957, 4.532, 6.78], [5.914, 10.472, 8.178], [8.32, 10.409, 9.234], [1.022, 4.642, 8.669], [4.654, 8.32, 7.716], [5.835, 5.955, 14.589], [6.246, 9.304, 10.406], [7.579, 8.41, 8.007], [7.849, 2.363, 8.446], [7.97, 2.451, 15.345], [9.134, 9.117, 5.935], [7.369, 1.633, 11.055], [1.551, 3.405, 7.758], [7.066, 4.387, 10.078], [1.189, 8.236, 9.16], [7.149, 1.59, 14.224], [10.22, 6.67, 11.349], [1.39, 9.579, 10.026], [7.139, 3.821, 8.526], [0.995, 5.886, 11.992], [9.204, 5.132, 5.564], [2.356, 5.144, 11.404], [6.347, 9.361, 5.901], [3.873, 10.435, 6.304], [2.219, 5.06, 9.754], [9.734, 8.695, 13.584], [7.524, 7.031, 5.82], [6.36, 6.458, 11.781], [1.821, 1.729, 10.375], [2.306, 0.413, 6.446], [3.787, 10.404, 10.002], [7.704, 5.474, 6.158], [7.001, 9.549, 9.002], [0.225, 5.644, 5.951], [2.143, 3.384, 6.216], [7.676, 8.526, 6.382], [5.615, 3.677, 7.997], [6.231, 4.824, 5.752], [2.024, 1.841, 5.712], [4.989, 6.742, 9.762], [9.765, 1.534, 10.298], [0.423, 7.21, 5.495], [0.58, 5.734, 7.545], [1.295, 9.807, 5.78], [1.266, 4.502, 5.387], [0.193, 8.676, 6.22], [4.872, 6.93, 11.352], [7.379, 5.216, 11.429], [8.234, 1.43, 9.743], [8.906, 5.729, 11.326], [6.319, 4.48, 14.179], [7.404, 4.008, 15.357], [4.859, 9.848, 11.095], [9.149, 7.428, 22.621], [4.452, 8.431, 11.835], [7.399, 10.181, 24.394], [5.652, 8.892, 24.015], [3.878, 10.813, 20.666], [2.154, 4.908, 22.431], [2.453, 8.395, 19.352], [3.903, 2.498, 24.453], [0.577, 8.373, 14.45], [9.146, 6.346, 18.852], [3.904, 6.123, 20.744], [9.156, 3.65, 24.019], [0.401, 1.064, 22.92], [5.657, 4.9, 22.434], [0.405, 2.498, 24.448], [5.885, 3.421, 18.485], [0.382, 0.866, 20.846], [9.237, 0.866, 18.734], [9.15, 8.893, 24.013], [9.133, 10.238, 20.371], [3.896, 10.182, 24.389], [7.4, 7.741, 24.441], [3.839, 3.56, 20.181], [7.344, 7.968, 17.096], [5.623, 5.956, 18.653], [5.279, 8.477, 19.232], [7.401, 6.309, 22.915], [7.364, 2.189, 18.808], [7.405, 0.911, 20.776], [2.214, 5.784, 18.679], [5.782, 10.139, 20.248], [0.574, 3.595, 20.277], [1.989, 10.148, 20.257], [3.898, 7.743, 24.441], [3.901, 4.938, 24.386], [2.284, 4.688, 20.407], [0.355, 2.236, 18.804], [0.397, 10.184, 24.385], [3.9, 6.312, 22.915], [7.182, 7.311, 18.945], [7.432, 3.542, 20.505], [7.405, 2.496, 24.456], [3.902, 1.064, 22.927], [0.403, 4.939, 24.382], [3.898, 7.089, 18.743], [5.655, 10.151, 22.436], [2.152, 7.431, 22.617], [5.656, 3.647, 24.021], [2.154, 2.179, 22.632], [5.966, 0.658, 18.615], [5.651, 7.425, 22.624], [0.44, 6.105, 20.772], [2.149, 10.154, 22.431], [9.153, 4.904, 22.431], [2.154, 3.65, 24.017], [5.654, 2.175, 22.639], [5.073, 1.228, 13.997], [7.64, 8.92, 20.048], [9.152, 2.179, 22.635], [7.403, 1.062, 22.928], [9.112, 3.515, 18.626], [0.596, 7.409, 17.057], [7.357, 6.065, 20.716], [2.15, 8.895, 24.01], [5.381, 10.005, 14.992], [5.651, 4.542, 20.198], [0.4, 6.314, 22.909], [7.406, 4.937, 24.389], [9.145, 10.154, 22.434], [9.099, 4.773, 20.261], [0.628, 7.224, 19.018], [0.402, 7.743, 24.437], [1.155, 3.089, 17.309], [1.76, 0.695, 18.625], [3.844, -0.141, 17.078], [1.76, 4.984, 15.055], [9.501, 2.52, 14.803], [5.145, 3.372, 14.262], [0.062, 8.965, 19.802], [9.433, 9.838, 16.452], [8.823, 1.59, 12.676], [9.821, 7.99, 12.15], [6.414, 7.983, 15.136], [7.766, 1.823, 16.792], [1.981, 7.075, 15.403], [3.824, 3.914, 16.739], [3.726, 7.493, 16.771], [9.785, 4.955, 16.393], [1.665, 3.075, 13.934], [3.257, 1.642, 14.825]]}, "notes_on_the_results": {"known_limit": "Where our DFT code holds a lanthanide's 4f shell in the core, it uses pslibrary's PAW files with an added f projector. That projector was set by agreement with VASP, so a repeat in VASP isn't wholly independent. "}, "run_times": ["melt and quench of 2 cells with the learned potential PET-MAD, 64 runs (162 atoms): 3,016 to 5,166 s each on 4 vCPUs (AMD EPYC, Intel Xeon).", "r²SCAN relaxation in our DFT code, 126 runs (162 atoms): 286 to 3,027 s each on 16 vCPUs (AMD EPYC, Intel Xeon).", "HSE06 single point in our DFT code, 4 runs (162 atoms): 567 to 840 s each on 16 vCPUs (AMD EPYC)."]}